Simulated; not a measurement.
{"formula": "TiCo2Ga5", "space_group": "I4/mmm", "property": "orbital make-up of the electronic states", "method": {"name": "r²SCAN, with Löwdin's projections of the states", "program": "our DFT code", "known_error": "In our tests on 61 crystals, our DFT code and VASP agreed within 0.05 eV on a centre and 1 point on a share nine times in ten, but another choice of orbitals often changes a share by 10 to 60% of itself, and typically moves a centre by 0.1 eV, or by 0.3 for an early metal's d and 0.7 for a metal's p."}, "notes": ["Our DFT code projects the states on free atoms' orbitals, made orthogonal by Löwdin's method, and our own script averages over energy, so counts and shares are approximate.", "A shell's centre is the mean energy of the middle 80% of its filled states, over all its element's atoms, and its marks are the means around their 10% and 90% points. Its count includes its share of the bonds, so a formally empty shell has one too.", "Energies are from the Fermi level, and states are counted down to −12 eV, or −17 for Ti 3d, Ga 4s and Ga 4p. A shell may have gaps between its marks, so its centre is a mean and needn't be a level. Weight in a distant band can pull a mark far out, and the centre too.", "Densities of states are of both spins, and are converged to about 5%, except beside narrow peaks and in dips. Those at the Fermi level are averaged over about 0.1 eV, so beside a steep edge they take in its tail.", "The rest of the states lies in shells that aren't named, such as most elements' outer s, or in no orbital, as between the atoms. Most metals' empty p shells aren't projected on, so their neighbours' counts and shares take in part of that weight.", "The remaining notes are on the crystal's structure and ground state.", "r²SCAN puts the magnetic metals Cr, Fe and Co too low in energy beside many of their compounds, so one that has been made can seem unstable, most of all where that element is among its competing phases."], "caution": "The crystal's structure or ground state is in some doubt; see the notes after the results.", "structure": {"cell": {"a": 3.859, "c": 14.589}, "sites": [["Ti", "2a", 0, 0, 0], ["Co", "4e", 0, 0, 0.2397], ["Ga", "2b", 0, 0, 0.5], ["Ga", "8g", 0, 0.5, 0.1447]], "relaxed_in": "r²SCAN", "starting_structure": "a guess, made by putting other elements into a known structure and scaling its cell"}, "values": {"filled_shells": {"Ti 3d": {"electrons_per_atom": 3.1, "centre_eV": -1.82, "lower_mark_eV": -5.3, "upper_mark_eV": -0.3}, "Co 3d": {"electrons_per_atom": 8.0, "centre_eV": -1.68, "lower_mark_eV": -3.7, "upper_mark_eV": -0.6}, "Ga 4s": {"electrons_per_atom": 1.0, "centre_eV": -7.09, "lower_mark_eV": -10.7, "upper_mark_eV": -3.0}, "Ga 4p": {"electrons_per_atom": 2.2, "centre_eV": -4.33, "lower_mark_eV": -9.2, "upper_mark_eV": -1.2}}, "states_at_the_fermi_level_per_eV_per_atom": 0.47, "mean_states_per_eV_per_atom_in_ranges_from_the_fermi_level": {"−1.5 to 0 eV": 0.95, "−0.3 to 0 eV": 0.52, "0 to 0.3 eV": 0.35, "0 to 1.5 eV": 0.44}, "shares_at_the_fermi_level_percent": {"Co 3d": 45, "Ti 3d": 33, "Ga 4p": 17, "Ga 4s": 2, "the rest": 3}, "states_at_the_fermi_level_per_eV_per_atom_of_its_element": {"Ti 3d": 1.23, "Co 3d": 0.84, "Ga 4s": 0.015, "Ga 4p": 0.13}}, "ground_state": {"method": "r²SCAN", "program": "our DFT code", "energy_above_hull_meV_per_atom": 46, "magnetic_order": "ferromagnetic", "kind_of_order_is_decided_in_this_method": false}, "notes_on_the_results": {"notes": ["Within 1.5 eV of the Fermi level the density of states, per eV and atom and averaged over about 0.1 eV, is highest (1.54) at −1.20 eV. It stays above half of that from −2.18 to −0.58 eV, which reaches beyond those 1.5 eV. Within 1.5 eV of the Fermi level it is lowest (0.27) at +0.70 eV.", "The remaining notes are on the crystal's structure and ground state.", "The magnetic order is undecided, since the lowest states are too close to rank with confidence. DFT often gives a metal weak moments that the real one lacks, so this one's may not be real."]}, "run_times": {"this_property": ["Our DFT code, r²SCAN single point with density of states (8 atoms, 10×10×10 k-mesh, 18×18×18 k-mesh for the density of states, spin-polarised): 62 s on 16 vCPUs (AMD EPYC)."]}}